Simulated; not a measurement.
{"what": "The least recoil energy that knocks AlF off a surface, as in sputtering and in the ion step of plasma atomic layer etching", "surface": "bare Al(110), then modified (added F: 1 in the cell, or 1.1 per nm²)", "kick": "It's given to the group AlF, led by its Al, along the outward normal. All its atoms get the same velocity, whereas a real collision usually hits one. Of a recoil of the Al alone, only 59% would be the motion of the group as a whole, so its threshold could be quite different.", "series": "Other records change the material, its ending, the modifier, its coverage, the kicked atoms or the angle.", "method": "Born–Oppenheimer molecular dynamics in plane-wave PAW DFT, with r²SCAN in VASP, a cutoff of 400 eV and no dipole correction. It has a shifted 2×2 mesh, Gaussian smearing of 0.2 eV, whose free energy it follows, and the PAW files Al and F.", "search": "The kicked atoms are given one common velocity, and the rest start still, at 0 K. Velocity Verlet moves them on VASP's forces, with no thermostat and a time step that keeps each move under about 0.1 Å. As bonds stretch, the electrons are solved again from spin-polarised starts, and a lower state is taken. A trial near the threshold then goes back to about where that state became the lower. The energy that it still gains is added to the outward motion of the kicked atoms and their ligands. A trial ends once the leading atom has turned back, or has come clear, with whatever it carries, by 2.5 Å more than the covalent radii's sum and at least 4 Å, or by 0.8 Å less once it's over the whole slab and pulled by under 0.2 eV/Å. One that does neither in 1.6 ps or 700 steps, or that nears the slab's next image, counts as not leaving. One that is clear counts as leaving if it has energy to spare. That is its kinetic energy along the normal, less the binding that remains and the numerical drift of the total energy, of which a hot molecule, or one with atoms that weren't kicked, is charged only its rise's share. The binding comes from the slab and the fragment calculated apart, each neutral and as it stands. Kicks are tried until one that takes it off and one that doesn't lie within 6%. That assumes that a stronger kick never does less, which can fail where the atom runs into others or can take them with it. Where that seemed likely, a weaker kick was tried too.", "limits": "This is one site and one direction, and counts only the first flight. What leaves is taken to be neutral, and the electrons stay in their lowest state that was found. Their total spin is free to change, which a real flight may be too quick for, and would then cost more. There are no vibrations, which would spread the threshold, and no spin–orbit coupling, which would lower it for a heavy open-shell atom. It isn't the ion energy at which sputtering begins, since an ion passes on only part of its energy, and that has to be turned outwards.", "check_against_measurements": "Three thresholds in r²SCAN were checked against electron-beam damage. A threshold's largest part is the energy to free an atom, which was checked by 24 elements' cohesive energies, without zero-point or spin–orbit terms. In r²SCAN those are a mean of 0.36 eV (6%) off, and the differences between elements 0.51 eV (25%), of which 94% have the right sign. The three thresholds meet the marks that were set beforehand, but those differences miss theirs, of 20%, so a comparison between elemental solids is rough. Al's own cohesive energy is 3.61 eV, 6.5% over the measured one (Kittel, 2005). Its bonds to other elements weren't checked.", "slab": "Al₆₄F, over 90 Å². The slab was cut from the bulk crystal, with 8 atomic layers. The lowest 3 are held at the bulk's places. The modified layer is the lowest, in r²SCAN+rVV10 in our DFT code, of those that learned potentials proposed after 5,356 trial structures. A plasma leaves a layer that is less ordered, and often thicker. Its lattice is r²SCAN+rVV10's, from our DFT code. Its free atoms were relaxed in r²SCAN in VASP, to a largest force of 0.03 eV/Å.", "threshold_in_r²SCAN": {"eV": 2.49, "between_eV": [2.362, 2.492], "found": "where the spare energy vanishes, by interpolation", "the_Al_leaves_just_above_it_as": "AlF", "ratio_to_the_frozen_removal_energy": 1.09}, "the_kicked_atoms": {"about": "In r²SCAN, before the kick. Bonds are judged by distance, up to 1.25 times the covalent radii's sum, but none is counted between a compound's cations, and only one for an H on a non-metal. Bader's charges scatter by about 0.1 e between like atoms.", "kicked_mass_Da": 46.0, "depth_of_the_Al_under_the_highest_atom_Å": 1.68, "bonds_to_the_rest_Å": {"Al–Al": [2.8, 2.8, 2.8, 2.8, 2.88, 2.89, 2.89]}, "bonds_within_the_group_Å": {"Al–F": [1.68]}, "Bader_charges_e": {"the_kicked_Al": 0.88, "the_whole_group": -0.01, "mean_of_the_atoms_that_hold_it": {"Al": 0.03}}}, "frozen_removal_energy": {"about": "The energy to take the kicked atoms far away with every atom frozen, theirs and the slab's, as single points on the r²SCAN structure. The slab and the free atoms are each neutral, and each the lowest that a few starting spins led to. The other methods start from r²SCAN's electronic states, and only rVV10 has long-range dispersion. Nothing relaxes, so it's more than a desorption energy.", "eV": {"r²SCAN": 2.28, "r²SCAN+rVV10": 2.46, "PBEsol": 2.33, "RPBE": 1.7}, "the_methods": "agree that it costs energy", "spread_eV": 0.76, "spread_%_of_r²SCAN's": 33.4, "moments_in_r²SCAN_μB": {"free AlF": 0, "the slab that is left": 0.0}}, "trials_in_r²SCAN": [{"kick_eV": 2.362, "outcome": "AlF comes clear, but would fall back", "after_fs": 180, "steps_calculated": 57, "highest_rise_of_the_group's_centre_Å": 2.89, "kinetic_energy_along_the_normal_eV": 0.1, "binding_that_remains_eV": 0.19, "spare_eV": -0.12, "drift_of_the_total_energy_%_of_the_kick": 1.5}, {"kick_eV": 2.492, "outcome": "AlF leaves", "after_fs": 163, "steps_calculated": 52, "highest_rise_of_the_group's_centre_Å": 2.99, "kinetic_energy_along_the_normal_eV": 0.22, "binding_that_remains_eV": 0.18, "spare_eV": 0.01, "drift_of_the_total_energy_%_of_the_kick": 1.6}, {"kick_eV": 2.629, "outcome": "AlF leaves", "after_fs": 156, "steps_calculated": 50, "highest_rise_of_the_group's_centre_Å": 3.09, "kinetic_energy_along_the_normal_eV": 0.33, "binding_that_remains_eV": 0.16, "spare_eV": 0.15, "drift_of_the_total_energy_%_of_the_kick": 1.1}, {"kick_eV": 3.498, "outcome": "AlF leaves", "after_fs": 106, "steps_calculated": 37, "highest_rise_of_the_group's_centre_Å": 3.08, "kinetic_energy_along_the_normal_eV": 1.25, "binding_that_remains_eV": 0.16, "spare_eV": 1.05, "drift_of_the_total_energy_%_of_the_kick": 1.1}], "the_slowest_flight_that_left": {"about": "In r²SCAN, after the kick of 2.492 eV. The rise, the kinetic energy and the pull are along the normal, for the centre of mass of the kicked atoms with any ligands that hung on them, less any that have broken away. Their moment is that within the PAW spheres, which hold only part of it.", "columns": ["fs", "rise_Å", "kinetic_energy_eV", "the_cell's_potential_energy_eV", "pull_back_eV_per_Å", "moment_μB"], "rows": [[16.52, 0.52, 2.15, 0.35, 1.11, 0.0], [35.39, 1.04, 1.52, 0.95, 1.2, 0.0], [58.28, 1.56, 0.97, 1.5, 0.93, 0.0], [84.43, 2.03, 0.61, 1.84, 0.66, 0.0], [120.39, 2.53, 0.36, 2.12, 0.4, 0.0]], "hardest_pull_eV_per_Å": 1.28, "at_a_rise_of_Å": 0.78, "as_AlF_comes_clear": {"angle_from_the_normal_deg": 0, "kinetic_energy_of_its_sideways_motion_eV": 0.0, "kinetic_energy_of_its_rotation_and_vibration_eV": 0.0, "kinetic_energy_of_the_slab_eV": 0.1, "largest_move_of_an_atom_of_the_slab_Å": 0.19}}, "tests_of_the_method": {"The frozen removal energy in r²SCAN on a shifted 3×4 mesh": {"eV": 2.29, "difference_eV": 0.01, "difference_%": 0.5}}, "structure": {"about": "In Å, with atoms counted from 0.", "cell": [[11.281, 0.0, 0.0], [0.0, 7.977, 0.0], [0.0, 0.0, 25.7]], "symbols": ["Al", "Al", "Al", "Al", "Al", "Al", "Al", "Al", "Al", "Al", "Al", "Al", "Al", "Al", "Al", "Al", "Al", "Al", "Al", "Al", "Al", "Al", "Al", "Al", "Al", "Al", "Al", "Al", "Al", "Al", "Al", "Al", "Al", "Al", "Al", "Al", "Al", "Al", "Al", "Al", "Al", "Al", "Al", "Al", "Al", "Al", "Al", "Al", "Al", "Al", "Al", "Al", "Al", "Al", "Al", "Al", "Al", "Al", "Al", "Al", "Al", "Al", "Al", "Al", "F"], "positions": [[1.41, 1.994, 2.0], [1.41, 5.983, 2.0], [4.23, 1.994, 2.0], [4.23, 5.983, 2.0], [7.051, 1.994, 2.0], [7.051, 5.983, 2.0], [9.871, 1.994, 2.0], [9.871, 5.983, 2.0], [2.82, 3.988, 3.41], [2.82, 0.0, 3.41], [5.64, 3.988, 3.41], [5.64, 0.0, 3.41], [8.461, 3.988, 3.41], [8.461, 0.0, 3.41], [0.0, 3.988, 3.41], [0.0, 0.0, 3.41], [4.23, 5.983, 4.82], [4.23, 1.994, 4.82], [7.051, 5.983, 4.82], [7.051, 1.994, 4.82], [9.871, 5.983, 4.82], [9.871, 1.994, 4.82], [1.41, 5.983, 4.82], [1.41, 1.994, 4.82], [5.64, 0.0, 6.234], [5.64, 3.988, 6.24], [8.465, 0.0, 6.247], [8.466, 3.989, 6.243], [0.0, 0.0, 6.261], [0.0, 3.989, 6.255], [2.816, 0.0, 6.246], [2.814, 3.989, 6.243], [7.056, 1.989, 7.72], [7.056, 5.989, 7.72], [9.876, 2.0, 7.739], [9.876, 5.977, 7.739], [1.405, 2.0, 7.738], [1.405, 5.977, 7.738], [4.225, 1.989, 7.72], [4.225, 5.989, 7.72], [8.476, 3.989, 9.14], [8.451, 0.001, 9.122], [0.0, 3.989, 9.17], [0.0, 0.0, 9.172], [2.805, 3.989, 9.139], [2.83, 0.001, 9.121], [5.64, 3.989, 9.114], [5.641, 0.0, 9.113], [9.874, 6.014, 10.649], [9.874, 1.965, 10.649], [1.407, 6.013, 10.648], [1.407, 1.965, 10.649], [4.234, 5.979, 10.58], [4.234, 2.0, 10.58], [7.047, 5.979, 10.58], [7.047, 2.0, 10.58], [0.001, 0.001, 12.055], [0.0, 3.99, 11.916], [2.884, 0.001, 11.868], [2.824, 3.99, 11.886], [5.641, 0.001, 11.87], [5.64, 3.99, 11.883], [8.398, 0.001, 11.869], [8.457, 3.99, 11.886], [-0.001, 0.0, 13.732]], "held_atoms": [0, 1, 2, 3, 4, 5, 6, 7, 8, 9, 10, 11, 12, 13, 14, 15, 16, 17, 18, 19, 20, 21, 22, 23], "kicked_atoms": [56, 64], "direction_of_the_kick": [0, 0, 1], "moves_of_over_0.2_Å_by_the_end_of_the_trial_at_2.492_eV": {"Al 56": [0.0, 0.01, 2.99], "F 64": [0.0, 0.0, 2.98]}}, "run_times": ["r²SCAN relaxation in VASP (65 atoms): 845 s on 32 vCPUs (AMD EPYC).", "single point in VASP (r²SCAN), 8 runs (63 to 65 atoms): 174 to 459 s each on 32 vCPUs (AMD EPYC, Intel Xeon).", "single points of a free atom or molecule in VASP, in several spin states (r²SCAN), 5 runs (2 atoms): 32 to 45 s each on 16 vCPUs (AMD EPYC).", "a leg of a r²SCAN trajectory in VASP, 4 runs (65 atoms): 1,779 to 4,527 s each on 32 vCPUs (AMD EPYC, Intel Xeon).", "single points in VASP (r²SCAN, r²SCAN+rVV10, PBEsol, RPBE), 2 runs (63 to 65 atoms): 146 to 158 s each on 32 vCPUs (Intel Xeon).", "single points of a free atom or molecule in VASP, in several spin states (r²SCAN, r²SCAN+rVV10, PBEsol, RPBE) (2 atoms): 54 s on 16 vCPUs (AMD EPYC).", "r²SCAN single point in VASP, with Bader's charges by critic2 (65 atoms): 251 s on 32 vCPUs (AMD EPYC)."]}